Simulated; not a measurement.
{"formula": "Gd3AlO6", "space_group": "Cmc2_1", "property": "surface energy and band edges", "of": {"face": "(1 1 1)", "terminations": ["O, with Gd at 0.22 Å and Gd at 0.87 Å beneath it as cut", "Gd, with O at 0.55 Å beneath it as cut"]}, "method": {"name": "r²SCAN on a slab", "program": "dft"}, "notes": ["The cut isn't flat, but goes round some atoms.", "The cut breaks 22.0 Gd–O (2.23 to 2.63 Å) bonds per nm², for the two new faces together.", "The slab's two sides differ, so its energy and stress are their means, and any pair of numbers is in the order of the terminations.", "The slab is bare and stoichiometric. A learned potential (PET-OMat, with Tb for Gd) chose its cut.", "The remaining notes are on the crystal's structure and ground state.", "The gap in r²SCAN is typically 20 to 30% too narrow, by our tests.", "r²SCAN can choose the wrong magnetic order, or give one to a crystal that really has none."], "caution": "Some of these results are doubtful; see the notes after them.", "values": {"mean_surface_energy_J_per_m2": null, "ionisation_energy_eV": null, "electron_affinity_eV": null}, "structure": {"cell": {"a": 8.952, "b": 11.218, "c": 5.43}, "sites": [["Gd", "4a", 0, 0.1042, 0], ["Gd", "8b", 0.1923, 0.3938, 0.0432], ["Al", "4a", 0, 0.3062, 0.5801], ["O", "4a", 0, 0.2862, 0.2572], ["O", "4a", 0, 0.454, 0.7], ["O", "8b", 0.1518, 0.2393, 0.7399], ["O", "8b", 0.16, 0.0143, 0.2737]], "relaxed_in": "r²SCAN", "starting_structure": "a calculated one from the Open Quantum Materials Database", "slab": {"atoms": 100, "thickness_A": 21.4, "surface_cell": {"a": 7.18, "b": 9.0, "gamma": 79.8}}}, "ground_state": {"method": "r²SCAN", "program": "dft", "energy_above_hull_meV_per_atom": 12, "magnetic_order": "ferrimagnetic", "kind_of_order_is_decided_in_this_method": false}, "notes_on_the_results": {"notes": ["As cut, the slab has an electric field inside, from a polar cut or from charge that passes between its sides, and it wasn't relaxed. Another termination of this face needn't have one. Such a field tilts a slab's levels, and makes its energy depend on its thickness. So its figures are unreliable, and none is given as a value.", "The remaining notes are on the crystal's structure and ground state.", "The magnetic order is undecided, since the lowest states are too close to rank with confidence.", "The gap depends on the order: in r²SCAN and on the same k-points, another state, with opposed spins and no net moment, has a gap that is 0.08 eV wider."], "on_the_method": {"known_error": "None applies, since it gives no value."}}, "run_times": {"this_property": ["The learned potential PET-OMat, first guess at the structure, which DFT may not use (20 atoms): 14 s on 4 vCPUs (Intel Xeon).", "The learned potential PET-OMat, screening and relaxations of candidate slabs, 5 runs: from 71 s (at most 96 atoms, 1 face) to 8.1 min (at most 96 atoms, 11 faces) on 16 vCPUs, summing to 23 min.", "r²SCAN relaxation in a fixed cell (40 atoms, 9 k-points, spin-polarised, cell with vacuum, 7 steps): 5 s on one H100 GPU.", "r²SCAN single point, 2 runs (spin-polarised): 54 s (20 atoms, 48 k-points) and 92 s (40 atoms, 12 k-points, cell with vacuum) on 4 vCPUs.", "r²SCAN relaxation in a fixed cell, 2 runs (spin-polarised, cell with vacuum): 70 s (60 atoms, 9 k-points, 6 steps) and 3.8 min (80 atoms, 4 k-points, 11 steps) on 16 vCPUs (AMD EPYC).", "r²SCAN single point, 7 runs (spin-polarised): from 20 s (40 atoms, 6 k-points, cell with vacuum) to 7.8 min (120 atoms, 6 k-points, cell with vacuum) on 16 vCPUs (AMD EPYC), summing to 19 min.", "r²SCAN single point, 2 runs (20 atoms, 54 k-points, spin-polarised): 48 to 68 s each on 4 vCPUs (AMD EPYC).", "r²SCAN single point (120 atoms, 40 k-points, spin-polarised, cell with vacuum): 31 min on 32 vCPUs (Intel Xeon).", "r²SCAN single point with band energies (60 atoms, 12 k-points, bands at 22 k-points, spin-polarised, cell with vacuum): 2.5 min on 16 vCPUs (AMD EPYC).", "r²SCAN single point with band energies (20 atoms, 36 k-points, bands at 1 k-point, spin-polarised): 28 s on 4 vCPUs (AMD EPYC).", "HSE06 single point with band energies (20 atoms, 36 k-points, bands at 1 k-point, spin-polarised): 60 s on 16 vCPUs (AMD EPYC).", "HSE06 single point (40 atoms, 6 k-points, spin-polarised, cell with vacuum): 2.0 min on 16 vCPUs (AMD EPYC).", "Together these used 31 vCPU-hours and 5 s of an H100.", "These runs were for 4 cuts of its faces together."]}}